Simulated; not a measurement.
{"formula": "C6H14Cl2FeNO5", "space_group": "P-1", "property": "magnetocrystalline anisotropy and orbital moments", "method": {"name": "r²SCAN with spin–orbit coupling, in the projected form, by second variation", "program": "dft", "known_error": "On insulators with first-row d³ or high-spin d⁵ ions in our tests, it missed the measured anisotropy by up to 0.35 meV per magnetic atom. On eight of those in the DFT code, second variation missed by up to 0.13 meV, which was half of that crystal's measured value, and gave the wrong sign for one with a tiny anisotropy. r²SCAN has no unique form for spins that can tilt. On 60 random magnets with small cells, in the DFT code but with older PAW data and coarser k-meshes, the spin–orbit part in its multicollinear form, which we trust less, differed from the projected form's by a median of 21%, and had the other sign for 6. In the projected form, second variation came within 10% of self-consistent runs for 56 of the 58 of those that had both."}, "notes": ["These values belong to the calculated collinear order, which may well not be the real one, and another order would have others.", "The anisotropy is for 0 K, and includes the dipolar energy. We haven't tested the orbital moments against measurements.", "An element's sites are numbered as they come in the structure.", "The remaining notes are on the crystal's structure and ground state.", "Without a U, the gap in r²SCAN+rVV10 of a compound with moments on an open d shell can be several times too narrow.", "r²SCAN+rVV10 can choose the wrong magnetic order, or give one to a crystal that really has none."], "caution": "Some of these results are doubtful; see the notes after them.", "structure": {"cell": {"a": 7.138, "b": 8.554, "c": 9.795, "alpha": 91.77, "beta": 98, "gamma": 94.03}, "sites": [["N", "2i", 0.0679, 0.2387, 0.3015], ["H", "2i", 0.0123, 0.2764, 0.2039], ["H", "2i", 0.0381, 0.8202, 0.5164], ["H", "2i", 0.0273, 0.3758, 0.9949], ["H", "2i", 0.0829, 0.4668, 0.3917], ["H", "2i", 0.1342, 0.9398, 0.664], ["H", "2i", 0.1107, 0.0177, 0.2151], ["H", "2i", 0.1623, 0.7204, 0.0001], ["H", "2i", 0.2237, 0.5962, 0.6254], ["H", "2i", 0.2473, 0.3386, 0.4752], ["H", "2i", 0.2462, 0.067, 0.3801], ["H", "2i", 0.2837, 0.422, 0.3144], ["H", "2i", 0.3232, 0.7294, 0.7613], ["H", "2i", 0.3102, 0.1591, 0.2308], ["H", "2i", 0.3693, 0.7619, 0.591], ["Fe", "2i", 0.374, 0.2378, 0.8334], ["C", "2i", 0.094, 0.8195, 0.6261], ["C", "2i", 0.1788, 0.3765, 0.3767], ["C", "2i", 0.1927, 0.111, 0.2802], ["C", "2i", 0.2614, 0.7201, 0.6526], ["C", "2i", 0.398, 0.9632, 0.9902], ["C", "2i", 0.4515, 0.4678, 0.0593], ["O", "2i", 0.0694, 0.645, 0.9465], ["O", "2i", 0.2766, 0.0308, 0.9132], ["O", "2i", 0.3591, 0.3378, 0.0373], ["O", "2i", 0.3708, 0.8405, 0.0534], ["O", "2i", 0.4747, 0.5514, 0.1691], ["Cl", "2i", 0.078, 0.2974, 0.7536], ["Cl", "2i", 0.462, 0.1412, 0.6386]], "relaxed_in": "r²SCAN+rVV10", "starting_structure": "a measured one from the Crystallography Open Database"}, "values": {"anisotropy_constant_MJ_per_m3": 0.15, "anisotropy_energy_meV_per_magnetic_atom": 0.27, "easy_axis": "[0.46 1 −0.21]", "hard_axis": "[1 −0.46 −0.44]", "direction_is_clear_of_the_known_error": false, "orbital_moments_μB": {"spins along [0.46 1 −0.21]": {"Fe": 0.027, "Cl1": 0.005, "Cl2": 0.005}, "spins along [0.95 0.10 1]": {"Fe": 0.021, "Cl1": 0.003, "Cl2": 0.005}}}, "ground_state": {"method": "r²SCAN+rVV10", "program": "dft", "energy_above_hull_meV_per_atom": 121, "magnetic_order": "antiferromagnetic"}, "notes_on_the_results": {"notes": ["In the calculated order, spins are opposed in all of the Fe–Fe pairs at 5.51 Å and in all at 5.54 Å. The real crystal's pattern can be another.", "Spin–orbit coupling is added to the collinear state by second variation. In r²SCAN the spin moments within atomic spheres are Fe ±3.87, O2 ±0.06, O3 ±0.04, O4 ±0.04, O5 ±0.06, Cl1 ±0.16, Cl2 ±0.16 μB. Without spin–orbit coupling, and on a rough k-mesh, the gap is about 2.0 eV.", "The easiest direction comes out as [0.46 1 −0.21]. Spins along [0.95 0.10 1] cost 0.271 meV per magnetic atom more, and along [1 −0.46 −0.44], the hardest, 0.394. The barrier between the first two is K = 0.147 MJ/m³. In our tests on insulators semilocal functionals have missed by as much as this K, so which direction is easiest is in some doubt.", "In meV per magnetic atom, the energy along [0.95 0.10 1] less that along [0.46 1 −0.21] is made of +0.267 from spin–orbit coupling in second variation and +0.004 from the dipolar fields between the atoms (without a sample's shape). Half the change in each element's spin–orbit energy is N +0.000, H +0.000, Fe +0.157, C +0.000, O −0.018, Cl +0.127. That splits what two elements cause together equally between them, and would add up to the first part if second order were exact.", "Orbital moments are means over a site's atoms, projected on orthogonalised (Löwdin) atomic orbitals, in second variation, and positive where parallel to the atom's spin.", "The dipolar part is summed over the spin density of the run without spin–orbit coupling. It leaves out each atom's field on itself, taking an atom to be all the points that lie nearest to it. With touching spheres as the atoms, it would be +0.002 meV per magnetic atom, in place of +0.004.", "In its projected form, r²SCAN sees the spin density only along the direction that is being tested, so a tilt of the spins away from that direction has no exchange field.", "The finest k-mesh has 160 points, with a smearing of 0.05 eV. The directions are compared by their free energies at that smearing. The PAW data and the cutoff, of 594 eV, are the defaults of the DFT code.", "The remaining notes are on the crystal's structure and ground state.", "Its volume ends 6% smaller than in the measured structure from which it began. The calculation leaves out thermal and zero-point expansion."]}, "run_times": {"this_property": ["r²SCAN single point (58 atoms, 20 k-points, spin-polarised): 82 s on 8 vCPUs (Intel Xeon).", "NumPy and SciPy, dipolar sum over the spin density: 95 s on 8 vCPUs (Intel Xeon).", "r²SCAN single point with force-theorem magnetic anisotropy, continued from the converged state, 2 runs (58 atoms, 20 k-points, spin-polarised): 4.2 min and 15 min (160-point k-mesh for the non-self-consistent bands) on 8 vCPUs (Intel Xeon).", "Together these used 3.0 vCPU-hours."]}}